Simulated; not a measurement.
{"subject": "A step of wet etching: the Si–H bond of Si(SiH₃)₃–H, attacked in water by water, with no further water molecules", "context": "The cluster is a free molecule that stands for one site of silicon, with no lattice to hold it. The etchant is met in rinses and every aqueous bath. Clusters and etchants are crossed systematically, so this needn't be a workable etch, and one step's rate isn't a film's etch rate.", "cluster_smiles": "[SiH3][Si:1]([SiH3])([SiH3])[H:2]", "etchant_smiles": "[OH2:3]", "numbered_atoms": "1 is the centre, 2 leaves it, and 3 or an atom like it attacks. Protons on N, O, S and halogens are free to move, so the names are of the starting forms.", "total_charge": 0, "method": {"search": "A learned potential (OrbMol-v2), with a correction for the solvent that we fitted to DFT, searched at random for the complexes, intermediates and saddles, with protons passing directly or by way of the other molecules. It kept only paths on which the named etchant breaks the named bond, though a water may bind the centre too, and which leave the cluster's other bonds whole. So an attack by another of the molecules, on another bond or on a capping group may be faster. Most of that search ran on a quicker network that we taught to copy the potential, which then refined the lowest. All structures are closed shells, so no path by way of radicals, or of the solid's own electrons and holes, was searched.", "structures_and_vibrations": "B3LYP-D4 in PySCF, in a C-PCM continuum of water with SMD's radii (but at least 2 Å for metals), then converged the lowest candidates, followed each saddle downhill to both its ends by relaxations in short steps, and gave the vibrations, by differences of its forces. Its basis is def2-SVP on H to F, and def2-TZVP on heavier atoms without the main groups' f functions, with diffuse functions on N, chalcogens and halogens. Every structure, vibration and energy here is from DFT or beyond. ", "energies": "Final energies are single points by PySCF, in the def2-TZVPD basis with density fitting, in SMD's continuum of water at 25 °C, with SMD18's radii for Br and I and at least 2 Å for each metal. Elements past Kr have def2's scalar-relativistic core potentials, and there is no other relativity, no spin–orbit coupling and no counterpoise correction. The second continuum is C-PCM, with 1.2 times the van der Waals radii (1.32 Å for H, and at least 2.4 Å for metals) and no surface tensions. The values in a vacuum are on the same structures. There most ions with two or more negative charges don't bind their last electrons, which only the basis holds in. CCSD(T) is a composite estimate of its basis limit in a vacuum, with ωB97M-V's solvation energy added: Hartree–Fock in quadruple zeta, MP2's correlation extrapolated from triple and quadruple zeta (both by PySCF), and Psi4's DLPNO-CCSD(T) less its local MP2 in triple zeta, with its normal cut-offs, but for a tight one on pairs and looser ones on triples. The bases are jun-cc-pV(n+d)Z for H, B to F and Al to Cl, cc-pwCVnZ for the d block, and aug-cc-pwCVnZ less its highest diffuse shell for the heavier p block, with core potentials from Cu on. The d block's outer cores and the heavier p block's d shells are correlated, and other cores are frozen. On 14 small reactions of ours, the local approximation was 0.014 eV (0.6% of their mean size) from canonical CCSD(T) on average, and at most 0.04 eV (3%), and bound every complex a little too weakly.", "charges_and_bond_orders": "Charges, Wiberg's bond orders (both in intrinsic atomic orbitals) and frontier levels are ωB97M-V's in SMD. Atoms are numbered by their lines in that point's own structure, and angles are in degrees.", "free_energies": "A free energy adds to each method's energy the zero-point and thermal terms of a rigid rotor and harmonic oscillator, with Grimme's free-rotor entropy for soft modes, at 1 mol/L. Each state is the lowest arrangement that was found for it, with no symmetry number or entropy of conformers, so values are for one bond. Changes of conformer and of hydrogen bonds, the moves of protons away from an intermediate's centre or within the reactants' and products' complexes, and a metal's uptake of water are all taken to be fast.", "barriers_and_rates": "The barrier is the largest rise in free energy along the path, from the separate reactants, their complex, or any intermediate that is reached before that rise's top. B3LYP-D4, with estimated thermal terms, judges which minima off the path are so reached. But where such a minimum seemed deep enough to raise the barrier, and its way in lay within about 30 kJ/mol of that top, ωB97M-V at 25 °C settles it for all methods. Every method's barrier is along the path that is lowest by ωB97M-V, which needn't be its own lowest. Rates are Eyring's, with no tunnelling or recrossing. The continuum is that of pure water at 25 °C at every temperature, which is a rough stand-in for a hot or concentrated bath, and its own entropy is counted in the energy. Bringing molecules together costs a gas's entropy here, so a barrier from the separate reactants probably grows too fast with temperature, by roughly 15 kJ/mol in 100 K, and these rates give no reliable activation energy."}, "known_errors": "These calculations missed their check against measurements, in every method. On 31 measured rates of molecules in water, ωB97M-V's barriers are 13 kJ/mol (17%) off on average, which is over a hundredfold in rate. It orders 49 of 53 clearly different pairs of molecules' rates rightly, but its differences are about as far off as the measured ones are large. Against 19 etch rates of Si, Ge and their compounds, each taken as one site's barrier, it's 27 kJ/mol (30%) off, and orders only 16 of 21 clear pairs rightly, so it doesn't predict selectivities. Its 22 activation energies are 30 kJ/mol (51%) too low on average. No molecule tested an oxidation, fluoride's attack on Si, or any bond of Si or Ge but Si–O, and nothing tested HfO₂, ZrO₂, a low-k film or any III–V compound but AlN. For Si–Si and Si–H bonds, ωB97M-V's barriers are 4 kJ/mol (5%) off on average against five etch rates of silicon, in baths with no oxidant. In our own tests, three new searches in place of the one, with an earlier and less thorough way of following them up, moved 102 barriers by 4 kJ/mol (6%) on average, 13 of them by over 10, and by at most 26. Converging and vibrating the structures again in a triple-zeta basis on every atom moved 21 smaller cases' barriers by 1.2 kJ/mol (1.4%) on average, and by at most 4. The forces leave out the grid's response. Adding it, on a finer grid, moved 34 structures' free energies by 0.3 kJ/mol on average (0.4% of a typical barrier), and by at most 3.", "separate_reactants": {"about": "The zero of every level is the cluster alone at 1 mol/L, and the etchant together with its waters at 55.3 mol/L, each in the continuum.", "cluster": {"centre": "Si2", "centre's_charge": -0.0, "centre's_neighbours": [{"atoms": "Si2–H8", "group": "H, which leaves", "length_ang": 1.491, "bond_order": 0.96, "charge": -0.09}, {"atoms": "Si2–Si1", "group": "SiH₃", "length_ang": 2.346, "bond_order": 1.0, "charge": 0.41, "angle_from_the_leaving_atom": 109}, {"atoms": "Si2–Si3", "group": "SiH₃", "length_ang": 2.346, "bond_order": 1.0, "charge": 0.41, "angle_from_the_leaving_atom": 109}, {"atoms": "Si2–Si4", "group": "SiH₃", "length_ang": 2.346, "bond_order": 1.0, "charge": 0.41, "angle_from_the_leaving_atom": 109}], "highest_filled_eV": -9.767, "lowest_empty_eV": 1.078}, "etchant_with_its_waters": {"molecules": "H₂O", "highest_filled_eV": -11.678}}, "mechanism": "direct: no adduct of the new group was found to lie on the path", "lowest_path_found": [{"point": "the reactants' complex", "molecules": "Si₄H₁₀ + H₂O", "free_energy_at_25_C_kJ_per_mol": {"ωB97M-V": 10.9, "PBE0-D3(BJ)": 8.9, "r²SCAN-D4": 11.3, "LC-ωPBE-D3(BJ)": 10.6, "CCSD(T)": 11.4, "ωB97M-V in C-PCM": 16.0}, "energy_without_thermal_terms_by_ωB97M-V_kJ_per_mol": -9.4, "centre": "Si2", "centre's_charge": -0.0, "centre's_neighbours": [{"atoms": "Si2–H5", "group": "H, which leaves", "length_ang": 1.491, "bond_order": 0.96, "charge": -0.09}, {"atoms": "Si2–Si1", "group": "SiH₃", "length_ang": 2.346, "bond_order": 1.0, "charge": 0.42, "angle_from_the_leaving_atom": 109}, {"atoms": "Si2–Si3", "group": "SiH₃", "length_ang": 2.347, "bond_order": 1.0, "charge": 0.41, "angle_from_the_leaving_atom": 109}, {"atoms": "Si2–Si4", "group": "SiH₃", "length_ang": 2.346, "bond_order": 1.0, "charge": 0.42, "angle_from_the_leaving_atom": 109}]}, {"point": "saddle 1", "what": "Between the two ends of its descents, Si2–O6 forms, Si2–H5 breaks and H17 moves from O6 to H5.", "unstable_mode_per_cm": "1255i", "that_mode_mostly_changes": ["H5–H17", "O6–H17"], "free_energy_at_25_C_kJ_per_mol": {"ωB97M-V": 189.6, "PBE0-D3(BJ)": 182.5, "r²SCAN-D4": 177.0, "LC-ωPBE-D3(BJ)": 195.0, "CCSD(T)": 203.4, "ωB97M-V in C-PCM": 188.3}, "energy_without_thermal_terms_by_ωB97M-V_kJ_per_mol": 170.4, "centre": "Si2", "centre's_charge": 0.34, "centre's_neighbours": [{"atoms": "Si2–H5", "group": "H, which leaves", "length_ang": 1.916, "bond_order": 0.34, "charge": -0.34}, {"atoms": "Si2–Si1", "group": "SiH₃", "length_ang": 2.382, "bond_order": 0.88, "charge": 0.32, "angle_from_the_leaving_atom": 162}, {"atoms": "Si2–Si3", "group": "SiH₃", "length_ang": 2.336, "bond_order": 0.97, "charge": 0.4, "angle_from_the_leaving_atom": 83}, {"atoms": "Si2–Si4", "group": "SiH₃", "length_ang": 2.335, "bond_order": 0.98, "charge": 0.42, "angle_from_the_leaving_atom": 84}, {"atoms": "Si2–O6", "group": "OH₂", "length_ang": 1.857, "bond_order": 0.46, "charge": -0.73, "hydrogen_bonds_accepted": 0, "angle_from_the_leaving_atom": 68}], "other_changing_bonds": [{"atoms": "H5–H17", "length_ang": 1.196, "bond_order": 0.26}, {"atoms": "O6–H17", "length_ang": 1.109, "bond_order": 0.52}]}, {"point": "the products' complex", "molecules": "Si₄H₁₀O + H₂", "free_energy_at_25_C_kJ_per_mol": {"ωB97M-V": -21.5, "PBE0-D3(BJ)": -15.8, "r²SCAN-D4": -24.6, "LC-ωPBE-D3(BJ)": -17.4, "CCSD(T)": -18.6, "ωB97M-V in C-PCM": -24.7}, "energy_without_thermal_terms_by_ωB97M-V_kJ_per_mol": -28.0, "centre": "Si2", "centre's_charge": 0.51, "centre's_neighbours": [{"atoms": "Si2–H5", "group": "H₂, which leaves", "length_ang": 3.679, "bond_order": 0, "charge": 0.0}, {"atoms": "Si2–Si1", "group": "SiH₃", "length_ang": 2.348, "bond_order": 0.97, "charge": 0.39}, {"atoms": "Si2–Si3", "group": "SiH₃", "length_ang": 2.355, "bond_order": 0.95, "charge": 0.36}, {"atoms": "Si2–Si4", "group": "SiH₃", "length_ang": 2.355, "bond_order": 0.95, "charge": 0.36}, {"atoms": "Si2–O6", "group": "OH", "length_ang": 1.681, "bond_order": 0.74, "charge": -0.9, "hydrogen_bonds_accepted": 0}], "imaginary_modes_counted_as_real_per_cm": ["23i"]}], "barrier": {"at_25_C_kJ_per_mol": {"ωB97M-V": 189.6, "PBE0-D3(BJ)": 182.5, "r²SCAN-D4": 177.0, "LC-ωPBE-D3(BJ)": 195.0, "CCSD(T)": 203.4, "ωB97M-V in C-PCM": 188.3}, "range_over_the_methods_kJ_per_mol": 26.4, "that_range_as_percent_of_ωB97M-V's_barrier": 14, "by_ωB97M-V_it_runs": "from the separate reactants to saddle 1", "its_parts_by_ωB97M-V_kJ_per_mol": {"energy_in_a_vacuum": 167.4, "the_continuum": 3.0, "zero_point_energy": -6.1, "thermal_enthalpy": -2.4, "minus_T_times_entropy": 27.7}, "the_same_rise_by_the_structures'_B3LYP-D4_kJ_per_mol": 201.1}, "rates": [{"celsius": 25, "barrier_by_ωB97M-V_kJ_per_mol": 189.6, "log10_of_the_rate_per_second_in_pure_water": {"ωB97M-V": -20.4, "PBE0-D3(BJ)": -19.2, "r²SCAN-D4": -18.2, "LC-ωPBE-D3(BJ)": -21.4, "CCSD(T)": -22.8, "ωB97M-V in C-PCM": -20.2}}, {"celsius": 80, "barrier_by_ωB97M-V_kJ_per_mol": 194.6, "log10_of_the_rate_per_second_in_pure_water": {"ωB97M-V": -15.9, "PBE0-D3(BJ)": -14.9, "r²SCAN-D4": -14.1, "LC-ωPBE-D3(BJ)": -16.7, "CCSD(T)": -18.0, "ωB97M-V in C-PCM": -15.7}}, {"celsius": 160, "barrier_by_ωB97M-V_kJ_per_mol": 201.8, "log10_of_the_rate_per_second_in_pure_water": {"ωB97M-V": -11.4, "PBE0-D3(BJ)": -10.5, "r²SCAN-D4": -9.9, "LC-ωPBE-D3(BJ)": -12.0, "CCSD(T)": -13.0, "ωB97M-V in C-PCM": -11.2}}], "net_reaction": {"about": "That bond's reaction with the neutral reagent, between separate molecules in the continuum with no explicit water, each at 1 mol/L but for water, which is pure. Against eight measured equilibria, ωB97M-V's net reactions are 28 kJ/mol (109%) too favourable for the four in which HF replaces a borate's OH, and 6 (47%) off on average for the rest.", "smiles": "O + [SiH3][SiH]([SiH3])[SiH3] >> O[Si]([SiH3])([SiH3])[SiH3] + [H][H]", "free_energy_at_25_C_kJ_per_mol": {"ωB97M-V": -34.3, "PBE0-D3(BJ)": -27.4, "r²SCAN-D4": -38.5, "LC-ωPBE-D3(BJ)": -30.3, "CCSD(T)": -31.4, "ωB97M-V in C-PCM": -41.6}, "energy_without_thermal_terms_by_ωB97M-V_kJ_per_mol": -20.8}, "starts_in_the_search": 16782, "series": ["Si–H, with H or SiH₃ on the centre, in which what changes is the number of SiH₃ groups on the centre", "Si–H, with OH or SiH₃ on the centre, in which what changes is the number of SiH₃ groups on the centre", "Si–H, with F or SiH₃ on the centre, in which what changes is the number of SiH₃ groups on the centre", "Si–H, with SiH₃ or GeH₃ on the centre, in which what changes is the number of GeH₃ groups on the centre", "M–H with three M′H₃ groups, in which what changes is the elements M and M′", "Si–H, with SiH₃ or OSiH₃ on the centre, in which what changes is the number of OSiH₃ groups on the centre", "Si(SiH₃)₃–H with each etchant"], "structures_ang": {"the separate cluster": ["Si -0.854 -2.035 -0.219", "Si -0.554 0.232 0.304", "Si -0.176 1.452 -1.663", "Si 1.281 0.477 1.745", "H 0.366 -2.557 -0.890", "H -1.093 -2.835 1.012", "H -2.010 -2.222 -1.136", "H -1.780 0.748 0.977", "H 1.048 0.942 -2.337", "H 0.017 2.896 -1.365", "H -1.322 1.314 -2.602", "H 1.491 1.907 2.096", "H 1.077 -0.292 3.001", "H 2.510 -0.028 1.078"], "the reactants' complex": ["Si 1.980 -0.331 1.029", "Si 0.594 1.103 -0.207", "Si 0.113 0.154 -2.298", "Si -1.397 1.513 0.964", "H 1.308 2.396 -0.415", "O -1.500 -2.826 0.439", "H 2.271 0.235 2.373", "H 1.309 -1.646 1.210", "H 3.268 -0.559 0.321", "H 1.365 -0.113 -3.056", "H -0.740 1.067 -3.105", "H -0.611 -1.130 -2.115", "H -1.117 2.085 2.308", "H -2.143 0.238 1.144", "H -2.266 2.461 0.217", "H -1.885 -1.953 0.613", "H -0.549 -2.693 0.577"], "saddle 1": ["Si -0.339 0.778 -2.097", "Si 0.243 -0.014 0.073", "Si -1.027 1.226 1.592", "Si -0.230 -2.300 0.051", "H 1.261 -0.452 1.636", "O 2.039 0.415 -0.127", "H -1.808 0.597 -2.278", "H 0.335 0.029 -3.197", "H -0.045 2.225 -2.308", "H -0.218 2.383 2.060", "H -1.375 0.387 2.769", "H -2.282 1.759 0.993", "H -0.649 -2.739 1.408", "H 1.003 -3.042 -0.327", "H -1.297 -2.658 -0.925", "H 2.316 1.345 -0.250", "H 2.074 0.061 0.924"], "the products' complex": ["Si 1.255 -0.625 2.272", "Si 0.017 0.087 0.408", "Si 1.477 1.001 -1.198", "Si -1.109 -1.751 -0.540", "H -2.678 1.540 -1.630", "O -1.060 1.241 0.986", "H 1.995 0.510 2.885", "H 2.235 -1.653 1.831", "H 0.368 -1.225 3.305", "H 0.731 1.472 -2.396", "H 2.449 -0.041 -1.627", "H 2.234 2.152 -0.637", "H -2.026 -2.384 0.446", "H -0.111 -2.765 -0.977", "H -1.909 -1.338 -1.724", "H -1.658 1.648 0.339", "H -2.210 2.131 -1.742"]}, "run_times": ["search by a learned potential (OrbMol-v2) plus a model of solvation, 3 runs (14 to 17 atoms): 21 to 966 s each on 16 vCPUs (AMD EPYC).", "convergence of saddles, with the descents to their ends, by B3LYP-D4 in C-PCM water, in PySCF (17 atoms): 308 s on 4 vCPUs (AMD EPYC).", "relaxation of the lowest candidates by B3LYP-D4 in C-PCM water, in PySCF, 6 runs (2 to 17 atoms): 12 to 253 s each on 4 vCPUs (AMD EPYC).", "vibrations by B3LYP-D4 in C-PCM water, in PySCF, 5 runs (14 to 17 atoms): 98 to 196 s each on 16 vCPUs (AMD EPYC).", "search by a learned potential (OrbMol-v2) plus a model of solvation, 2 runs (2 to 3 atoms): 10 to 13 s each on 4 vCPUs (AMD EPYC).", "vibrations by B3LYP-D4 in C-PCM water, in PySCF, 2 runs (2 to 3 atoms): 4 to 7 s each on 4 vCPUs (AMD EPYC).", "def2-TZVPD single points in PySCF, in four functionals in SMD water, and in ωB97M-V also in C-PCM and a vacuum, 7 runs (2 to 17 atoms): 5 to 187 s each on 4 vCPUs (AMD EPYC)."]}